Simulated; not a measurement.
{"formula": "LuInO3", "space_group": "P6_3cm", "property": "effective masses", "method": {"name": "r²SCAN without spin–orbit coupling or phonons, as the bare bands' conductivity masses, averaged over each edge's carriers at 300 K", "program": "The DFT code and BoltzTraP2 26.3.1", "known_error": "In our tests against HSE06 with spin–orbit coupling, r²SCAN's mean masses were 8% off for the electrons of 12 semiconductors and 13% off for the holes of nine, which were mostly too light."}, "notes": ["A carrier's mass is the harmonic mean over directions.", "The distance to the next band is the least at one k-point, among the states within 0.1 eV of the edge.", "Spin–orbit coupling on its heavy atoms can change the masses markedly.", "r²SCAN puts lutetium's filled 4f level too high, so it may form the valence top here or mix into it, where a real crystal's doesn't.", "Coordinates of k are in the reciprocal axes of the conventional cell.", "The remaining notes are on the crystal's structure and ground state.", "The gap of an oxide of Zn, Cd, In or tetravalent Sn in r²SCAN is often half the real one."], "caution": "Some of these results are doubtful; see the notes after them.", "structure": {"cell": {"a": 6.202, "c": 12.189}, "sites": [["Lu", "2a", 0, 0, 0], ["Lu", "4b", "1/3", "2/3", 0.0359], ["In", "6c", 0.3333, 0, 0.2699], ["O", "2a", 0, 0, 0.3065], ["O", "4b", "1/3", "2/3", 0.2372], ["O", "6c", 0.3027, 0, 0.0972], ["O", "6c", 0.367, 0, 0.4402]], "relaxed_in": "r²SCAN", "starting_structure": "a calculated one from the Alexandria database"}, "values": {"electron_mass_mₑ": 0.36, "electron_masses_by_direction_mₑ": {"in the ab plane": 0.36, "along c": 0.37}, "electron_density_of_states_mass_mₑ": 0.35, "effective_density_of_conduction_states_at_300_K_per_cm3": 5.3e+18, "conduction_bottom_at": "Γ", "distance_to_the_next_conduction_band_eV": 1.02, "hole_mass_mₑ": 2.8, "hole_masses_by_direction_mₑ": {"in the ab plane": 4.5, "along c": 1.6}, "hole_density_of_states_mass_mₑ": 8.7, "effective_density_of_valence_states_at_300_K_per_cm3": 6.5e+20, "valence_top_at": "near k = (0.43, 0, 0)", "distance_to_the_next_valence_band_eV": 0.0}, "ground_state": {"method": "r²SCAN", "program": "dft", "energy_above_hull_meV_per_atom": 33, "magnetic_order": "none"}, "notes_on_the_results": {"notes": ["With spin–orbit coupling the valence top is at Γ, so the holes' masses may differ from these.", "The remaining notes are on the crystal's structure and ground state.", "Learned potentials relaxed some other structures of this formula and put them higher, and DFT didn't calculate them, so one may still be lower."]}, "run_times": {"this_property": ["r²SCAN single point with band energies, 6 runs (30 atoms, 32 k-points): from 21 s (bands at 24 k-points) to 2.5 min (bands at 320 k-points) on 16 vCPUs (AMD EPYC), summing to 8.0 min.", "r²SCAN single point with band energies (30 atoms, 32 k-points, bands at 1 k-point): 24 s on 4 vCPUs (AMD EPYC).", "BoltzTraP2, band interpolation and Boltzmann transport (30 atoms, 9 bands, 359 irreducible k-points): 17 s on 4 vCPUs (AMD EPYC).", "Together these used 2.2 vCPU-hours."]}}